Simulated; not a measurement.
{"formula": "La2Mg4NiAg", "space_group": "Amm2", "property": "optical response and colour of a metal", "method": {"name": "r²SCAN", "program": "dft", "known_error": "In our tests on 21 metals, its reflectance near 633 nm missed the measured one by 4 percentage points in the median, but by 19 to 28 in copper, TiN and AuAl₂, and in an earlier test by 38 in VN."}, "notes": ["The spectrum is that of independent particles, without local fields or spin–orbit coupling. The free electrons' damping isn't calculated, but taken as 0.1 eV. The transitions between bands are smeared by 0.1 eV, and their lifetimes, which would smooth peaks and dips, are left out.", "A reflectance is a flat surface's at normal incidence, and the colour is that of its mirror reflection in daylight. They and ε are means over polarisations. The film is free-standing and has that mean ε, and the sunlight is AM1.5G. The sphere is far smaller than the wavelength, and a value for a range is a mean over photon energy.", "r²SCAN misplaces the f levels of La, so the transitions from or to them are unreliable.", "The lowest plasmon is taken as the first energy at which ε₁ rises through zero with an ε₂ under 2, or under 5 if that zero is sharp. The strongest peak of energy loss can lie far higher. Over 8 eV ε₁ often grazes zero, so the plasmon can be many eV wide, and another zero could have counted. Its energy hasn't been tested against measurement."], "structure": {"cell": {"a": 8.177, "b": 4.534, "c": 10.314}, "sites": [["La", "2a", 0, 0, 0], ["La", "2b", 0.5, 0, 0.1061], ["Mg", "4c", 0.1851, 0, 0.7042], ["Mg", "4c", 0.2926, 0, 0.3931], ["Ni", "2a", 0, 0, 0.2597], ["Ag", "2b", 0.5, 0, 0.8187]], "relaxed_in": "r²SCAN", "starting_structure": "a calculated one from the Open Quantum Materials Database"}, "values": {"unscreened_plasma_energy_of_free_electrons_eV": 3.03, "least_unscreened_plasma_energy_over_polarisations_eV": 2.41, "polarisation_of_plasmon_and_onset": "along b", "lowest_plasmon_eV": 10.98, "interband_onset_eV": null, "reflectance_percent": {"450 nm": 60, "550 nm": 65, "633 nm": 66, "650 nm": 65}, "permittivity_at_633_nm": {"ε1": -10, "ε2": 24}, "interband_ε2": {"0.5 eV": 65, "0.75 eV": 47, "1 eV": 30, "1.25 eV": 25, "1.5 eV": 31, "2 eV": 22, "3 eV": 8.6, "5 eV": 4.2}, "plasmonic_quality_−ε1/ε2_at_633_nm": 0.42, "colour_CIELAB": {"L*": 84, "a*": 0, "b*": 3, "C*": 4}, "sunlight_absorbed_by_an_opaque_piece_percent": 37, "daylight_through_a_10_nm_film_percent": 23, "width_of_hyperbolic_range_eV": 0.0, "absorption_of_a_small_sphere_in_water_um2_per_um3": {"400 to 700 nm": 19, "700 to 1350 nm": 4.8}, "mean_interband_ε2_from_800_to_2500_nm": 37}, "ground_state": {"method": "r²SCAN", "program": "dft", "energy_above_hull_meV_per_atom": 9, "magnetic_order": "none"}, "notes_on_the_results": {"notes": ["The free electrons' plasma energy is 3.03 eV (2.9 along a, 3.7 along b and 2.4 along c). The plasmon is given for light polarised along b, where the crystal conducts best. With the transitions between bands, the lowest plasmon lies at 10.98 eV, where that polarisation's ε₁ rises through zero and ε₂, with the free electrons' part, is 0.51.", "For light polarised along b, the ε₂ of the transitions between bands is already over 1 at 0.3 eV, the lowest energy that is looked at, so no onset is given. A clear window, in which it stays under 1 just above the plasmon, is looked for only where the plasmon lies under 5 eV.", "At 633 nm, depending on the polarisation, it reflects 65% along a, 66% along b and 67% along c, a contrast of 2 points.", "The absorption of a small sphere of it in water has no strong, clear peak between 0.5 and 5 eV, but rises to 116 μm² per μm³ by 5 eV. The sphere's plasmon needs ε₁ near −3.5 and a small ε₂.", "From 0.3 eV, the lowest energy that is looked at, to 1.67 eV, ε₁ is negative for one polarisation and positive for another. But to count as hyperbolic it has to be larger in size than ε₂ in both, and no such range is 0.05 eV wide. Within that stretch it comes nearest at 1.24 eV, where ε is 0.57 + 22i along a, −11 + 27i along b and 12 + 29i along c."]}, "run_times": {"this_property": ["r²SCAN single point with independent-particle optics (8 atoms, 400 k-points, 200-point k-mesh for the optics, 134 bands, k·p interpolation between the k-points): 2.1 min on 4 vCPUs (AMD EPYC)."]}}